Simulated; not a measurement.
{"formula": "Ag4Bi2O5", "space_group": "Pnna", "property": "surface energy and band edges", "of": {"face": "(0 0 1)", "termination": "Bi2O2, with Ag (out of AgO) at 0.17 Å, O (out of AgO) at 1.27 Å and 2 O at 1.83 Å beneath it as cut"}, "method": {"name": "r²SCAN on a slab, with HSE06 for the band edges that are marked so", "program": "dft", "known_error": "In our tests on ten faces, ionisation energies were on average 0.4 eV off in HSE06 and 0.8 in r²SCAN, and up to 1.1 and 1.7 too low (MgO), and seven faces' affinities 0.3 and 0.4 eV off on average, and up to 0.9 and 1.2; the surface energy is untested."}, "notes": ["The cut isn't flat, but goes round some atoms.", "The slab is bare and stoichiometric. A learned potential (PET-OMat) chose its cut and starting positions, from which r²SCAN relaxed it, with its middle held. A reconstruction may have been missed.", "The remaining notes are on the crystal's structure and ground state.", "r²SCAN puts Cu's and Ag's filled d levels too high, so such a compound's gap is typically 0.8 to 1.5 eV too narrow, and can close."], "caution": "Some of these results are doubtful; see the notes after them.", "values": {"surface_energy_J_per_m2": 0.41, "ionisation_energy_eV": 4.58, "electron_affinity_eV": 2.55, "ionisation_energy_hse06_eV": 5.09, "electron_affinity_hse06_eV": 2.25, "gap_at_face_eV": 2.03, "tensile_surface_stress_averaged_over_directions_N_per_m": 0.3, "outer_atoms_move_out_from_slab_middle_A": {"Bi": 0.03, "O": -0.08}}, "structure": {"cell": {"a": 14.286, "b": 5.836, "c": 8.73}, "sites": [["Ag", "4c", 0.25, 0, 0.0632], ["Ag", "4d", 0.748, 0.25, 0.25], ["Ag", "8e", 0.0795, 0.511, 0.6427], ["Bi", "8e", 0.1114, 0.5039, 0.0845], ["O", "4c", 0.25, 0, 0.563], ["O", "8e", 0.0444, 0.0536, 0.6271], ["O", "8e", 0.115, 0.6359, 0.4185]], "relaxed_in": "r²SCAN", "starting_structure": "a measured one from the Crystallography Open Database", "slab": {"atoms": 132, "thickness_A": 26.2, "surface_cell": {"a": 5.84, "b": 14.29, "gamma": 90.0}}}, "ground_state": {"method": "r²SCAN", "program": "dft", "energy_above_hull_meV_per_atom": 6, "magnetic_order": "none"}, "notes_on_the_results": {"notes": ["Those differ slightly, which adds to the error of any difference between the runs, and can by itself fail a check.", "The cut breaks 4.8 Bi–O (2.28 Å) bonds per nm², besides 9.6 Bi–O (3.02 Å) and 4.8 Ag–O (2.96 Å) contacts, for the two new faces together.", "The values leave out spin–orbit coupling, which takes the crystal's gap from 2.03 to 1.94 eV, and can move both band edges."]}, "run_times": {"this_property": ["The learned potential PET-OMat, first guess at the structure, which DFT may not use (44 atoms): 13 s on 4 vCPUs (AMD EPYC).", "The learned potential PET-OMat, screening and relaxations of candidate slabs, 4 runs: from 2.2 min (at most 128 atoms, 1 face) to 13 min (at most 200 atoms, 8 faces) on 16 vCPUs, summing to 26 min.", "r²SCAN relaxation in a fixed cell, 6 runs (cell with vacuum): from 22 s (44 atoms, 6 k-points, 6 steps) to 2.0 min (132 atoms, 6 k-points, 4 steps) on 16 vCPUs, summing to 6.7 min.", "r²SCAN single point, 9 runs: from 24 s (88 atoms, 3 k-points, cell with vacuum) to 2.1 min (132 atoms, 8 k-points, cell with vacuum) on 16 vCPUs (AMD EPYC), summing to 9.6 min.", "r²SCAN single point, 3 runs (44 atoms): from 39 s (6 k-points, cell with vacuum) to 72 s (24 k-points) on 4 vCPUs (AMD EPYC), summing to 2.9 min.", "r²SCAN single point with band energies, 3 runs (cell with vacuum): from 2.7 min (88 atoms, 12 k-points, bands at 29 k-points) to 5.2 min (132 atoms, 8 k-points, bands at 18 k-points) on 16 vCPUs (AMD EPYC), summing to 13 min.", "r²SCAN single point with band energies (44 atoms, 18 k-points, bands at 1 k-point): 37 s on 4 vCPUs (AMD EPYC).", "HSE06 single point with band energies (44 atoms, 18 k-points, bands at 3 k-points): 89 s on 32 vCPUs (AMD EPYC).", "HSE06 single point (88 atoms, 3 k-points, cell with vacuum): 3.6 min on 16 vCPUs (AMD EPYC).", "HSE06 single point (88 atoms, 3 k-points, cell with vacuum): 17 min on 32 vCPUs (AMD EPYC).", "HSE06 single point (44 atoms, 6 k-points, cell with vacuum): 13 min on 16 vCPUs (AMD EPYC).", "Together these used 29 vCPU-hours.", "These runs were for 3 cuts of its faces together."]}}